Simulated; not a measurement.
{"formula": "ZnCrN2", "space_group": "Pna2_1", "property": "magnetocrystalline anisotropy and orbital moments", "method": {"name": "r²SCAN with spin–orbit coupling, in the projected form, by second variation, summed by tetrahedra, without the spins' canting", "program": "dft", "known_error": "On 20 ferromagnetic metals in our tests, given their measured structures and orders, it had the measured easy direction for 16 and the anisotropy constant within a factor of two for 10, but another order can reverse its sign. r²SCAN has no unique form for spins that can tilt. On 60 random magnets with small cells, in the DFT code but with smearing, older PAW data and coarser k-meshes, the spin–orbit part in its multicollinear form, which we trust less, differed from the projected form's by a median of 21%, and had the other sign for 6."}, "notes": ["The anisotropy field is 2K/M, the magnetic hardness is √(K/μ₀M²), and the bound on the energy product is for a coercivity as large as that field.", "The anisotropy is for 0 K, and includes the dipolar energy. We haven't tested the orbital moments against measurements.", "An element's sites are numbered as they come in the structure.", "The remaining notes are on the crystal's structure and ground state.", "r²SCAN can give a metal moments that are too large, or that the real one lacks, and can choose the wrong order."], "caution": "The crystal's structure or ground state is in some doubt; see the notes after the results.", "structure": {"cell": {"a": 5.511, "b": 6.328, "c": 5.162}, "sites": [["Zn", "4a", 0.0891, 0.122, 0], ["Cr", "4a", 0.076, 0.6268, 0.0025], ["N", "4a", 0.0667, 0.612, 0.641], ["N", "4a", 0.1007, 0.1394, 0.6058]], "relaxed_in": "r²SCAN", "starting_structure": "a calculated one from the Materials Project"}, "values": {"anisotropy_constant_MJ_per_m3": 0.043, "anisotropy_energy_meV_per_magnetic_atom": 0.012, "easy_axis": "c", "hard_axis": "a", "direction_is_clear_of_the_k_point_error": true, "anisotropy_field_T": 0.21, "magnetic_hardness_parameter": 0.45, "bound_on_the_energy_product_kJ_per_m3": 51, "spin_magnetisation_T": 0.52, "orbital_moments_μB": {"spins along c": {"Cr": -0.022}, "spins along b": {"Cr": -0.023}}}, "ground_state": {"method": "r²SCAN", "program": "dft", "energy_above_hull_meV_per_atom": 57, "magnetic_order": "ferromagnetic"}, "notes_on_the_results": {"notes": ["Spin–orbit coupling is added to the collinear state by second variation. In r²SCAN the spin moments within atomic spheres are Cr 1.70, N1 −0.08, N2 −0.09 μB.", "The easiest direction is c. Spins along b cost 0.0121 meV per magnetic atom more, and along a, the hardest, 0.0326. The barrier between the first two is K = 0.043 MJ/m³, to within about 0.020 from the k-points and how they are summed.", "In meV per magnetic atom, the energy along b less that along c is made of +0.0078 from spin–orbit coupling in second variation with smearing, +0.0017 from removing the smearing and +0.0026 from the dipolar fields between the atoms (without a sample's shape). Half the change in each element's spin–orbit energy is Zn −0.0033, Cr +0.0101, N +0.0011. That splits what two elements cause together equally between them, and would add up to the first part if second order were exact.", "Orbital moments are means over a site's atoms, projected on orthogonalised (Löwdin) atomic orbitals, in second variation, and positive where parallel to the atom's spin.", "The dipolar part is summed over the spin density of the run without spin–orbit coupling. It leaves out each atom's field on itself, taking an atom to be all the points that lie nearest to it. With touching spheres as the atoms, it would be +0.0028 meV per magnetic atom, in place of +0.0026.", "In its projected form, r²SCAN sees the spin density only along the direction that is being tested, so a tilt of the spins away from that direction has no exchange field. Symmetry lets the spins cant when they lie along some of these directions. The projected form leaves out the energy of that canting, which can exceed the whole anisotropy, and reverse its sign.", "The finest k-mesh has 1,728 points. The directions' energies are summed on it by tetrahedra, which have no smearing but converge more slowly with the k-mesh. The density, the spin and orbital moments and the elements' shares have a Gaussian smearing of 0.1 eV. The PAW data and the cutoff, of 561 eV, are the defaults of the DFT code.", "The remaining notes are on the crystal's structure and ground state.", "The ground state's bands, in r²SCAN, touch or overlap only slightly, and that functional can close a real gap."]}, "run_times": {"this_property": ["r²SCAN single point (16 atoms, 216 k-points, spin-polarised): 67 s on 4 vCPUs (Intel Xeon).", "NumPy and SciPy, dipolar sum over the spin density: 16 s on 4 vCPUs (Intel Xeon).", "r²SCAN single point with force-theorem magnetic anisotropy, continued from the converged state (16 atoms, 216 k-points, 1,728-point k-mesh for the non-self-consistent bands, spin-polarised): 13 min on 4 vCPUs (Intel Xeon).", "Together these used 59 vCPU-minutes."]}}